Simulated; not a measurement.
{"formula": "YMg5Pd2", "space_group": "Immm", "property": "electric field gradients and quadrupole couplings", "method": {"name": "r²SCAN", "program": "our DFT code", "known_error": "In our tests on 74 crystals, 83 quadrupole couplings of various elements lay typically 10% from the measured ones, and within 25% four times in five, though small ones can be far off."}, "notes": ["The gradients are for atoms at rest. Vzz is the tensor's principal value of largest size. A coupling is the size of eQVzz/h, for the isotope's tabulated quadrupole moment Q (Stone, IAEA, INDC(NDS)-0833, 2021). A site's number counts its element's sites in the structure's order.", "The gradient at Pd is what is left of large parts that cancel. In our repeats of gradients over 0.3 × 10²¹ V/m² that passed our other checks, our DFT code's and VASP's sizes differed by over a quarter at 3 of 36 sites of Pd and 12 of 55 of Pt."], "caution": "Some of these results are doubtful; see the notes after them.", "values": {"sites": {"Y": {"Vzz_1e21_V_per_m2": 9.48, "asymmetry": 0.06}, "Mg1": {"Vzz_1e21_V_per_m2": -1.55, "asymmetry": 0.31, "Vzz_axis": "along c (towards a neighbouring Pd)", "isotope": "25Mg", "quadrupole_coupling_size_MHz": 7.47, "highest_NQR_line_MHz": 2.2}, "Mg2": {"Vzz_1e21_V_per_m2": -1.1, "asymmetry": 0.5, "Vzz_axis": "at 21° to its shortest bond (to Pd)", "isotope": "25Mg", "quadrupole_coupling_size_MHz": 5.31, "highest_NQR_line_MHz": 1.52}, "Pd": {"Vzz_1e21_V_per_m2": -2.58, "asymmetry": 0.04, "isotope": "105Pd", "quadrupole_coupling_size_MHz": 41.1, "highest_NQR_line_MHz": 12.3}}}, "structure": {"cell": {"a": 4.125, "b": 8.294, "c": 9.848}, "sites": [["Y", "2a", 0, 0, 0], ["Mg", "2d", 0.5, 0, 0.5], ["Mg", "8l", 0, 0.1848, 0.3392], ["Pd", "4j", 0.5, 0, 0.2257]], "relaxed_in": "r²SCAN", "starting_structure": "a calculated one from the Alexandria database"}, "ground_state": {"method": "r²SCAN", "program": "our DFT code", "energy_above_hull_meV_per_atom": 48, "magnetic_order": "none"}, "notes_on_the_results": {"notes": ["At Y and Pd, a coarser mesh of k-points may change the gradient by up to a quarter, or by 0.04 × 10²¹ V/m² where it is small."]}, "run_times": {"this_property": ["Our DFT code, r²SCAN single point with electric field gradients, 2 runs (8 atoms): 7 s (1,152 k-points) and 13 s (2,400 k-points) on 16 vCPUs (AMD EPYC)."]}}